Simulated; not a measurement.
{"formula": "K5AuAs2", "space_group": "P6_3/mmc", "property": "phonon spectrum", "method": {"name": "harmonic phonons by finite displacements in r²SCAN+rVV10", "program": "Our DFT code for the forces and phonopy 4.13 for the interpolation, with our own scripts for the force constants and sums", "known_error": "In our tests of r²SCAN, 11 of 136 crystals with a measured structure had an imaginary mode, and in 7 crystals whose lowest mode was at 20i to 73i cm⁻¹, VASP's lay within 9 cm⁻¹ of it."}, "notes": ["The LO–TO splitting is from Born charges and ε∞ found by perturbation theory in our DFT code with r²SCAN.", "The optical frequencies at Γ are without the shift of the longitudinal modes.", "The zone's boundary is listed only where a wave doubles the cell.", "A negative frequency is an imaginary one.", "The values leave out spin–orbit coupling."], "caution": "Some of these results are doubtful; see the notes after them.", "values": {"has_imaginary_modes": null, "highest_frequency_cm-1": 225, "optical_frequencies_at_gamma_cm-1": [-9, -9, 22, 22, 33, 33, 41, 44, 50, 50, 56, 59, 59, 68, 76, 90, 92, 94, 94, 95, 95, 108, 108, 108, 108, 115, 115, 116, 116, 117, 121, 126, 130, 141, 141, 141, 141, 150, 150, 150, 150, 197, 204, 205, 222], "highest_longitudinal_frequency_at_gamma_cm-1": 225, "frequencies_at_zone_boundary_cm-1": {"A": [-5, -5, -5, -5, 27, 27, 27, 27, 31, 31, 55, 55, 55, 55, 55, 55, 73, 73, 91, 91, 94, 94, 94, 94, 108, 108, 108, 108, 116, 116, 116, 116, 124, 124, 127, 127, 141, 141, 141, 141, 150, 150, 150, 150, 201, 201, 223, 223], "M": [23, 24, 36, 36, 37, 46, 49, 52, 54, 55, 55, 56, 60, 62, 66, 67, 70, 70, 81, 84, 100, 100, 103, 103, 106, 108, 108, 108, 109, 113, 118, 118, 118, 120, 124, 129, 136, 143, 144, 146, 149, 151, 152, 153, 194, 194, 205, 210], "L": [28, 28, 36, 36, 41, 41, 47, 47, 55, 55, 55, 55, 61, 61, 67, 67, 70, 70, 83, 83, 100, 100, 103, 103, 107, 107, 108, 108, 109, 109, 118, 118, 121, 121, 127, 127, 138, 138, 144, 144, 152, 152, 152, 152, 194, 194, 208, 208]}, "dispersion_cm-1": {"(ζ, 0, 0)": {"ζ = 0": [-9, -9, 0, 0, 0, 22, 22, 33, 33, 41, 44, 50, 51, 56, 59, 59, 68, 76, 90, 92, 94, 94, 95, 97, 108, 108, 108, 108, 115, 116, 116, 117, 121, 126, 130, 131, 141, 141, 141, 141, 150, 150, 150, 162, 197, 204, 205, 222], "ζ = 1/4*": [12, 27, 31, 31, 33, 37, 41, 45, 45, 46, 51, 55, 59, 60, 60, 70, 75, 76, 84, 85, 85, 86, 89, 95, 105, 106, 108, 109, 117, 118, 118, 121, 123, 125, 126, 127, 140, 142, 143, 145, 151, 151, 152, 157, 196, 198, 204, 215], "ζ = 1/2": [23, 24, 36, 36, 37, 46, 49, 52, 54, 55, 55, 56, 60, 62, 66, 67, 70, 70, 81, 84, 100, 100, 103, 103, 106, 108, 108, 108, 109, 113, 118, 118, 118, 120, 124, 129, 136, 143, 144, 146, 149, 151, 152, 153, 194, 194, 205, 210]}, "(ζ, ζ, 0)": {"ζ = 0": [-9, -9, 0, 0, 0, 22, 22, 33, 33, 41, 44, 50, 51, 56, 59, 59, 68, 76, 90, 92, 94, 94, 95, 97, 108, 108, 108, 108, 115, 116, 116, 117, 121, 126, 130, 131, 141, 141, 141, 141, 150, 150, 150, 162, 197, 204, 205, 222], "ζ = 1/3": [-8, -8, 35, 38, 38, 39, 41, 49, 56, 56, 64, 73, 74, 74, 75, 75, 79, 86, 87, 87, 91, 91, 98, 100, 100, 102, 102, 105, 116, 116, 116, 116, 119, 121, 129, 129, 129, 133, 148, 148, 149, 149, 153, 153, 194, 194, 207, 207], "ζ = 1/2": [23, 24, 36, 36, 37, 46, 49, 52, 54, 55, 55, 56, 60, 62, 66, 67, 70, 70, 81, 84, 100, 100, 103, 103, 106, 108, 108, 108, 109, 113, 118, 118, 118, 120, 124, 129, 136, 143, 144, 146, 149, 151, 152, 153, 194, 194, 205, 210]}, "(0, 0, ζ)": {"ζ = 0": [-9, -9, 0, 0, 0, 22, 22, 33, 33, 41, 50, 50, 56, 59, 59, 59, 71, 76, 90, 92, 94, 94, 95, 95, 108, 108, 108, 108, 115, 115, 116, 116, 117, 121, 126, 135, 141, 141, 141, 141, 150, 150, 150, 150, 197, 205, 222, 225], "ζ = 1/4*": [-8, -8, -3, -3, 17, 23, 23, 31, 31, 40, 52, 52, 55, 57, 58, 58, 71, 75, 91, 92, 94, 94, 95, 95, 108, 108, 108, 108, 115, 115, 116, 116, 120, 122, 126, 133, 141, 141, 141, 141, 150, 150, 150, 150, 198, 204, 222, 225], "ζ = 1/2": [-5, -5, -5, -5, 27, 27, 27, 27, 31, 31, 55, 55, 55, 55, 55, 55, 73, 73, 91, 91, 94, 94, 94, 94, 108, 108, 108, 108, 116, 116, 116, 116, 124, 124, 127, 127, 141, 141, 141, 141, 150, 150, 150, 150, 201, 201, 223, 223]}}, "density_of_states": {"bin_width_cm-1": 20, "percent_of_modes": [2, 11, 13, 11, 14, 16, 11, 14, 0, 4, 4, 0], "percent_imaginary": 0.1}, "mean_frequency_cm-1": null, "zero_point_energy_meV_per_atom": null, "vibrational_entropy_J_per_K_mol_atoms": null, "isochoric_heat_capacity_J_per_K_mol_atoms": null}, "structure": {"cell": {"a": 5.676, "c": 19.194}, "sites": [["K", "2c", "1/3", "2/3", 0.25], ["K", "4e", 0, 0, 0.1484], ["K", "4f", "1/3", "2/3", 0.0494], ["Au", "2d", "1/3", "2/3", 0.75], ["As", "4f", "1/3", "2/3", 0.6207]], "relaxed_in": "r²SCAN+rVV10", "starting_structure": "a measured one from the Crystallography Open Database"}, "ground_state": {"method": "r²SCAN+rVV10", "program": "our DFT code", "energy_above_hull_meV_per_atom": 0, "magnetic_order": "none"}, "notes_on_the_results": {"notes": ["The force constants are from frozen waves at 4 distinct wavevectors, on a superlattice that is at least 11 Å across. One more wave was calculated, where the interpolation was imaginary. One further wave was calculated apart, and the interpolation doesn't use it.", "It isn't settled whether any mode is imaginary. The lowest calculated mode is 9i cm⁻¹ at Γ. That mode's stiffness is within the calculation's noise of zero. It has 52% of its kinetic energy on As and 48% on K, and moves the atoms mostly perpendicular to c.", "The sums over the modes don't count as values, since they need every mode to be real, which is in doubt. With every imaginary mode taken as a real one of the same size, the sums over the zone give a mean frequency of 100 cm⁻¹, a zero-point energy of 18.6 meV per atom, and at 298 K an entropy of 47.2 and a heat capacity of 24.4 J/(K·mol of atoms). The lowest gap in the spectrum runs from 162 to 194 cm⁻¹.", "The dispersion's lines are in the reciprocal axes of the conventional cell, and run from Γ up to the wave that doubles the primitive cell. A point with * is interpolated, which is least sure for the lowest branches, and can make a real mode imaginary. At ζ = 0 the longitudinal modes have their shift for that direction. Here the interpolation may well make the lowest modes too soft.", "The remaining notes are on the crystal's structure and ground state.", "At its size, the gap in r²SCAN+rVV10 is typically 20 to 40% too narrow, by our tests, and can be under half the real one."]}, "run_times": {"this_property": ["Our DFT code, r²SCAN+rVV10 single point, 47 runs: from 10 s (16 atoms, 192 k-points) to 3.5 min (32 atoms, 128 k-points) on 16 vCPUs (AMD EPYC), summing to 97 min.", "Our DFT code, r²SCAN DFPT permittivity and Born charges with their ground state (16 atoms, 98 k-points, further k-points of its own for the field's response): 54 s on 16 vCPUs (AMD EPYC).", "phonopy, phonon spectrum and thermal properties from given force constants (16 atoms): 3 s on 4 vCPUs (AMD EPYC).", "phonopy, phonon density of states from given force constants (16 atoms): 3 s on 4 vCPUs (AMD EPYC).", "phonopy, phonon dispersion from given force constants (16 atoms): 2 s on 4 vCPUs (AMD EPYC).", "Together these used 26 vCPU-hours."]}}